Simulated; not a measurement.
{"formula": "MgAs4", "space_group": "P4_12_12", "property": "point defect", "of": {"defect": "As vacancy", "site": ["As", "8b", 0.0205, 0.9007, 0.1251]}, "method": {"name": "HSE06 supercell at one k-point, with the atoms held where r²SCAN left them after a search in PBEsol, and corrected for its size", "program": "VASP 6.6.1, with our DFT code for the band gap and the permittivities, and pydefect 0.10.1 for the correction"}, "notes": ["Only the nearest neighbours are listed, so longer bonds may be left out.", "The remaining notes are on the crystal's structure and ground state.", "The gap in r²SCAN is typically 20 to 30% too narrow, by our tests."], "structure": {"cell": {"a": 5.435, "c": 15.895}, "sites": [["Mg", "4a", 0.1974, 0.1974, 0], ["As", "8b", 0.0205, 0.9007, 0.1251], ["As", "8b", 0.0692, 0.676, 0.7975]], "relaxed_in": "r²SCAN", "starting_structure": "a measured one from the Crystallography Open Database"}, "values": {"host_band_gap_eV": 1.47, "stable_charges": [1, -1], "further_charges_may_be_stable": true, "transition_levels": [{"charges": "+1/-1", "above_valence_band_eV": 0.93, "below_conduction_band_eV": 0.54}]}, "ground_state": {"method": "r²SCAN", "program": "our DFT code", "energy_above_hull_meV_per_atom": 0, "magnetic_order": "none"}, "notes_on_the_results": {"notes": ["Charges from +3 to −1 were calculated, in a supercell of 80 atoms whose images lie 10.9 Å apart. There, at one mean-value k-point, away from Γ, VASP relaxed 16 defect structures with PBEsol, and then, with r²SCAN, the best at each charge that the defect held. A relaxation stops, often at its first step in the second functional, once it is predicted to gain under 4 meV more in the first or 8 meV in the second, and that gain is counted. One that runs out of steps may have up to 50 meV left. The size correction (after Kumagai and Oba) uses a static permittivity of 12.5 to 15.4 by axis. Of two sites it is on the one that is lowest at a charge of +1, by 0.15 eV in PBEsol. Its other charges were started only there, and on another site its levels may differ.", "VASP then ran HSE06 on three of the defect's structures and on the perfect cell, with the atoms held. Those are the states that were stable in r²SCAN or might become so, and the hybrid hasn't tested any other charge. The valence-band top is the perfect cell's highest level, moved by r²SCAN's step from its k-point to the true top, and the gap of 1.5 eV is HSE06's by our DFT code.", "As the Fermi level rises through the gap, the defect's charge goes from +1 to −1. (+1/−1) lies 0.93 eV above the valence-band top and 0.54 eV below the conduction-band bottom. It takes more than one electron at once, but there the charge 0 lies 0.06 eV higher, so near that a negative U isn't shown.", "Counting from the valence-band top, the study from r²SCAN's energies, in the same gap, has (+1/−1) at 0.86 eV.", "At a charge of +1, one As atom nearby moves 1.1 Å, to lie between two empty sites, and then has 3 As at 2.47 to 2.61 Å. At a charge of −1, its 2 nearest As (at first 2.43 Å away) move by 0.1 to 0.4 Å inwards, and its 2 nearest Mg (at first 2.74 Å away) move about 0.1 Å outwards."], "on_the_method": {"known_error": "This sort of defect wasn't checked systematically, but donors' levels deeper than 0.1 eV were 0.3 eV from measured ones on average, and anion vacancies' 0.5 eV."}}, "run_times": {"this_property": ["Our DFT code, r²SCAN single point (20 atoms, 18 k-points): 17 s on 4 vCPUs (Intel Xeon).", "Our DFT code, HSE06 single point with band energies (20 atoms, 36 k-points, bands at 3 k-points): 4.5 min on 16 vCPUs (Intel Xeon).", "Our DFT code, r²SCAN single point with band energies (20 atoms, 36 k-points, bands at 4 k-points): 36 s on 4 vCPUs (Intel Xeon).", "Our DFT code, r²SCAN DFPT Γ-point phonons, permittivity and Born charges with their ground state (20 atoms, 50 k-points, further k-points of its own for the field's response): 3.2 min on 16 vCPUs (AMD EPYC).", "pydefect, finite-size charge corrections, 17 runs: 2 to 3 s each on 4 vCPUs (AMD EPYC), summing to 45 s.", "Its runs, timed or not, include those on the perfect crystal, and the semilocal search for the defect's structures."]}}